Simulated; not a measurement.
{"formula": "ZnWO3F2", "space_group": "Cmcm", "property": "point defect", "of": {"defect": "F vacancy"}, "method": {"name": "DD-RSH-CAM supercell at one k-point, with the atoms held where r²SCAN left them after a search in PBEsol, and corrected for its size", "program": "VASP 6.6.1, with our DFT code for the band gap and the permittivities, and pydefect 0.10.1 for the correction", "known_error": "Seven anion vacancies' levels were 0.2 eV from measured ones on average."}, "notes": ["Charges from +1 to −1 were calculated, in a supercell of 70 atoms whose images lie 9.6 Å apart. There, at one mean-value k-point, away from Γ, VASP relaxed seven defect structures with PBEsol, and then, with r²SCAN, the best at each charge that the defect held. A relaxation stops, often at its first step in the second functional, once it is predicted to gain under 4 meV more in the first or 8 meV in the second, and that gain is counted. One that runs out of steps may have up to 50 meV left. The size correction (after Kumagai and Oba) uses a static permittivity of 9 to 62 by axis.", "Only the nearest neighbours are listed, so longer bonds may be left out.", "The remaining notes are on the crystal's structure and ground state.", "In a wide-gap oxide of Ti, V, Nb, Ta, Mo or W, the gap in r²SCAN is typically 0 to 15% below the measured edge of absorption, by our tests."], "caution": "Some of these results are doubtful; see the notes after them.", "values": {"host_band_gap_eV": 6.8, "stable_charges": [1, 0, -1], "further_charges_may_be_stable": true, "transition_levels": [{"charges": "+1/0", "above_valence_band_eV": 5.8, "below_conduction_band_eV": 1.0}, {"charges": "0/-1", "above_valence_band_eV": 6.53, "below_conduction_band_eV": 0.27}]}, "structure": {"cell": {"a": 3.655, "b": 10.042, "c": 9.627}, "sites": [["Zn", "4a", 0, 0, 0], ["W", "4c", 0, 0.2686, 0.25], ["O", "4c", 0, 0.8136, 0.25], ["O", "8f", 0, 0.157, 0.11], ["F", "8f", 0, 0.4296, 0.1095]], "relaxed_in": "r²SCAN", "starting_structure": "a calculated one from the Open Quantum Materials Database"}, "ground_state": {"method": "r²SCAN", "program": "our DFT code", "energy_above_hull_meV_per_atom": 14, "magnetic_order": "none"}, "notes_on_the_results": {"notes": ["VASP then ran DD-RSH-CAM on three of the defect's structures and on the perfect cell, with the atoms held. Those are the states that were stable in r²SCAN or might become so, and the hybrid hasn't tested any other charge. The valence-band top is the perfect cell's highest level, moved by r²SCAN's step from its k-point to the true top, and the gap of 6.8 eV is DD-RSH-CAM's by our DFT code. These values leave out spin–orbit coupling, which narrows the ground state's gap by 0.03 eV. DD-RSH-CAM's share of exact exchange falls from 100% at short range to 28% at long range, which is the inverse of the crystal's electronic permittivity, and is half way between at 0.4 Å. Where a band edge is made of d levels whose shell isn't full, DD-RSH-CAM's gap can be far too wide: by 1 to 3 eV in the monoxides from MnO to NiO (Liu et al., 2020, J. Phys.: Condens. Matter 32, 015502). In our tests it is 0.7 eV too wide in TiO₂, whose shell is empty, and in LiCoO₂, whose cobalt has no moment, it is 6.5 eV where HSE06 gives 4.2.", "As the Fermi level rises through the gap, the defect's charge goes from +1 to 0, then −1. (+1/0) lies 5.80 eV above the valence-band top and 1.00 eV below the conduction-band bottom. (0/−1) lies 6.53 eV above the valence-band top and 0.27 eV below the conduction-band bottom.", "Counting from the valence-band top, the study from r²SCAN's energies, in HSE06's gap of 5.0 eV, has (+1/0) at 4.43 eV. That puts (+1/0) 0.61 eV below HSE06's conduction-band bottom. That study's energy at a charge of 0 isn't plain r²SCAN's, whose self-interaction tends to spread a carrier. The trapped electron's energy is taken from its orbital, as calculated in the same structure without that carrier.", "At a charge of +1, its nearest W (at first 2.11 Å away) moves about 0.15 Å outwards, its 2 nearest Zn (at first 2.22 Å away) move about 0.4 Å outwards, its nearest F (at first 2.54 Å away) moves about 0.15 Å inwards, and its 2 nearest O (at first 2.55 Å away) move about 0.25 Å inwards. At a charge of 0, with one unpaired electron and 69% of the atoms' spin on one W, its nearest W (at first 2.11 Å away) moves about 0.2 Å outwards, its 2 nearest Zn (at first 2.22 Å away) move about 0.35 Å outwards, its nearest F (at first 2.54 Å away) moves about 0.15 Å inwards, and its 2 nearest O (at first 2.55 Å away) move about 0.15 Å inwards. At a charge of −1, one Zn atom nearby moves 1.0 Å towards the site, and then has 3 O at 2.00 to 2.37 Å and 1 F at 2.20 Å, while one other Zn atom moves 0.8 Å towards the site.", "At a charge of 0, DD-RSH-CAM leaves a force of 1.0 eV/Å, net of any in the perfect cell, on an atom, so that state might gain up to some tenths of an eV by relaxing. With self-interaction taken out, the study in r²SCAN traps an electron 0.61 eV from the conduction-band bottom, at a charge of 0. Methods can differ by half an eV or more on such a carrier, even on one structure.", "No starting structure put a second electron into the first one's distortion, so a state with two may lie lower than any here, which would deepen its level or add one.", "In the study in r²SCAN, the last electron at a charge of −1 is bound hardly more deeply, if at all, than one that traps itself in the perfect crystal, which gains 0.40 eV with its self-interaction avoided. So it may belong or pass to the host, and that charge may not be stable.", "The remaining notes are on the crystal's structure and ground state.", "The crystal's relaxation began in space group P2_1/m with 14 atoms in the primitive cell, and ended within 0.03 Å of the higher symmetry of space group Cmcm."]}, "run_times": {"this_property": ["Our DFT code, r²SCAN DFPT permittivity and Born charges with their ground state (14 atoms, 60 k-points, further k-points of its own for the field's response): 16 s on 16 vCPUs (AMD EPYC).", "Our DFT code, RPA@r²SCAN dielectric matrix at one q-point with its ground state (14 atoms, 6 k-points, 737 empty bands, 150 eV screening cutoff): 23 s on 16 vCPUs (Intel Xeon).", "Our DFT code, DD-RSH-CAM single point (14 atoms, 30 k-points): 24 s on 16 vCPUs (AMD EPYC).", "Our DFT code, DD-RSH-CAM's screened stand-in single point with band energies (14 atoms, 30 k-points, bands at 7 k-points): 1.9 min on 16 vCPUs (Intel Xeon).", "Our DFT code, r²SCAN single point, 2 runs (14 atoms): 8 s (60 k-points) and 16 s (234 k-points) on 4 vCPUs (AMD EPYC).", "Our DFT code, HSE06 single point with band energies (14 atoms, 30 k-points, bands at 7 k-points): 61 s on 16 vCPUs (AMD EPYC).", "Our DFT code, r²SCAN single point with band energies (14 atoms, 108 k-points, bands at 4 k-points): 12 s on 4 vCPUs (AMD EPYC).", "Our DFT code, r²SCAN DFPT Γ-point phonons, permittivity and Born charges with their ground state (14 atoms, 60 k-points, further k-points of its own for the field's response): 36 s on 16 vCPUs (AMD EPYC).", "pydefect, finite-size charge corrections, 11 runs: 2 to 4 s each on 4 vCPUs, summing to 27 s.", "Its runs, timed or not, include those on the perfect crystal, and the semilocal search for the defect's structures."]}}